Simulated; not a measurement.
{"formula": "Ti8Mo2Fe", "space_group": "C2/m", "property": "magnetic ground state among collinear orders", "method": {"name": "r²SCAN", "program": "dft", "known_error": "On metals of V to Ni other than oxides and halides in our tests, it told rightly whether a magnet has a net moment or is an antiferromagnet in 82 of 96, made strong magnets' net moments 14% too large on average, and gave moments to 13 of 22 that have no magnetic order. Its competing phases and elements may have used any of our builds. Put on one zero, their energies agreed within 0.13 meV per atom in nine of ten, but about one magnetic run in fifty ended in another state."}, "notes": ["The moments are spins alone, and a site's is that within a sphere whose radius is about 0.4 of its atom's shortest bond.", "A label such as Ti1 counts that element's sites, in the structure's order.", "Moments that are too large can reverse the polarisation's sign, as they do in iron.", "r²SCAN puts the magnetic metals Cr, Fe and Co too low in energy beside many of their compounds, so one that has been made can seem unstable, most of all where that element is among its competing phases.", "In our tests r²SCAN made most magnetic metals' net moments too large, a few by over half. A weak moment can be several times too large, and even a large one may not be real."], "caution": "Some of these results are doubtful; see the notes after them.", "structure": {"cell": {"a": 14.24, "b": 4.425, "c": 5.93, "beta": 106.96}, "sites": [["Ti", "4i", 0.1054, 0, 0.4291], ["Ti", "4i", 0.1562, 0, 0.9206], ["Ti", "4i", 0.3254, 0, 0.7919], ["Ti", "4i", 0.4797, 0, 0.2423], ["Mo", "4i", 0.2961, 0, 0.3383], ["Fe", "2a", 0, 0, 0]], "relaxed_in": "r²SCAN", "starting_structure": "a calculated one from the Alexandria database"}, "values": {"magnetic_order": "ferrimagnetic", "kind_of_order_is_decided_in_this_method": true, "net_moment_μB_per_formula_unit": 3.33, "magnetisation_T": 0.22, "site_moments_μB": {"Ti1": 0.34, "Ti2": 0.3, "Ti3": 0.39, "Ti4": 0.79, "Mo": -0.25, "Fe": -1.26}, "spin_polarisation_at_fermi_level_percent": -6, "list_of_orders": [{"order": "the ground state's order (spins opposed in all of the Fe–Ti4 pairs at 2.70 Å, none of the Ti4–Ti4 pairs at 2.94 Å, none of the Fe–Fe pairs at 4.43 Å and all of the Fe–Ti4 pairs at 6.56 Å)", "energy_meV_per_magnetic_atom": 0}, {"order": "spins opposed in all of the Fe–Ti4 pairs at 2.70 Å, none of the Ti4–Ti4 pairs at 2.94 Å, none of the Fe–Fe pairs at 4.43 Å and none of the Fe–Ti4 pairs at 6.56 Å", "energy_meV_per_magnetic_atom": 17.8}, {"order": "spins opposed in all of the Fe–Ti4 pairs at 2.70 Å, all of the Ti4–Ti4 pairs at 2.94 Å, none of the Fe–Fe pairs at 4.43 Å and none of the Fe–Ti4 pairs at 6.56 Å (0.6 μB on Ti)", "energy_meV_per_magnetic_atom": 25}]}, "ground_state": {"method": "r²SCAN", "program": "dft", "energy_above_hull_meV_per_atom": 109}, "notes_on_the_results": {"notes": ["By their coarse meshes of k-points, the list's energies can be several meV off.", "The polarisation is averaged over about 0.1 eV, and is negative since it favours the minority spin.", "Spins are opposed in all of the Fe–Ti4 pairs at 2.70 Å and in none of the Ti4–Ti4 pairs at 2.94 Å.", "This is the lowest state found from 20 collinear starts. The list's distances and energies, per magnetic atom, are from rougher runs with fewer k-points, on the structure relaxed from parallel spins. Some spins of a parallel start turned over by themselves, so there is no relaxed parallel state to compare with. The list leaves out further states, from +34 up. The atoms that count as magnetic here are 1/4 of the Ti and all of the Fe."]}}